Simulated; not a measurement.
{"formula": "AlO(OH)", "space_group": "Pnma", "property": "the elastic constants, and the bulk, shear and Young's moduli", "method": {"name": "small strains, starting from the crystal as relaxed in r²SCAN+D4", "program": "our DFT code", "run_in": "r²SCAN+D4", "as_run": ["Our DFT code strained the relaxed crystal, in r²SCAN+D4."], "in_general": "The cell is strained slightly along each independent direction, its atoms are relaxed, and the elastic constants are read from the stresses, in the ground state's own method and magnetic order. The moduli are Hill's means for a dense polycrystal at 0 K. They say how a perfect crystal gives at first, and nothing of when it yields or breaks. Our DFT code, VASP or ABINIT gives the forces and stresses, and our own scripts fit the constants to them. Outside our DFT code they also relax the atoms, and they correct VASP's stress for its cutoff."}, "notes": ["Our DFT code strained the relaxed crystal, in r²SCAN+D4."], "values": {"bulk_modulus_in_GPa": 160, "shear_modulus_in_GPa": 125, "Young's_modulus_in_GPa": 297}, "structure": {"cell": {"a": 9.392, "b": 2.836, "c": 4.379}, "sites": [["Al", "4c", 0.144, 0.25, 0.0469], ["O", "4c", 0.3017, 0.25, 0.7914], ["O", "4c", 0.4461, 0.25, 0.3027], ["H", "4c", 0.4108, 0.25, 0.0881]], "relaxed_in": "r²SCAN+D4", "starting_structure": "a measured one from the Crystallography Open Database"}, "notes_on_the_results": {"notes": ["Elastic constants in GPa (atoms relaxed under strains of about 1%, x along a and y in the plane of a and b): C₁₁ = 355, C₁₂ = 95.8, C₁₃ = 75.6, C₂₂ = 408, C₂₃ = 47.8, C₃₃ = 266, C₄₄ = 101, C₅₅ = 126, C₆₆ = 135.", "A polycrystal, by Hill's mean: bulk modulus 160 GPa, shear modulus 125 GPa, Young's modulus 297 GPa, Poisson's ratio 0.19.", "A scan of these strained cells with the program dftd4 found no sharp step in D4."]}, "run_times": {"this_calculation": ["Our DFT code, r²SCAN+D4 relaxation in a fixed cell for the elastic constants, 7 runs (16 atoms, 160 k-points): from 7 s to 17 s (both of those: 6 steps) on 16 vCPUs, summing to 76 s.", "dftd4, D4 dispersion coefficients under strain (16 atoms): 1 s on 4 vCPUs (Intel Xeon).", "Together these used 20 vCPU-minutes."]}}